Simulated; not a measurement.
{"formula": "Tc2O3F3", "space_group": "R-3", "property": "electric field gradients and quadrupole couplings", "method": {"name": "r²SCAN", "program": "dft", "known_error": "In our tests on 74 crystals, none a known magnet or with a U, 83 quadrupole couplings lay typically 10% from the measured ones, but small ones can be far off, and in four salts with nearly degenerate d orbitals Fe's Mössbauer splittings were mostly 1.6 to 3 times too large."}, "notes": ["The gradients are for atoms at rest. Vzz is the tensor's principal value of largest size. A coupling is the size of eQVzz/h, for the isotope's tabulated quadrupole moment Q (Stone, IAEA, INDC(NDS)-0833, 2021). A site's number counts its element's sites in the structure's order.", "The gradients are those of the magnetic state, whose order, uneven filling of the orbitals or slight distortion can give a site a gradient or an asymmetry that the structure's symmetry forbids. Where it makes a site's atoms differ, the largest is given. An NQR line leaves out the hyperfine field of that order, which would split it.", "The remaining notes are on the crystal's structure and ground state.", "Without a U, r²SCAN can turn an insulating oxide or halide with moments into a metal.", "r²SCAN can give a metal moments that are too large, or that the real one lacks, and can choose the wrong order."], "caution": "Some of these results are doubtful; see the notes after them.", "values": {"sites": {"Tc1": {"Vzz_1e21_V_per_m2": -1.69, "asymmetry": 0.0, "isotope": "99Tc", "quadrupole_coupling_size_MHz": 5.28, "highest_NQR_line_MHz": 0.88}, "Tc2": {"Vzz_1e21_V_per_m2": 2.63, "asymmetry": 0.94, "isotope": "99Tc", "quadrupole_coupling_size_MHz": 8.21, "highest_NQR_line_MHz": 1.27}, "O1": {"Vzz_1e21_V_per_m2": 5.87, "asymmetry": 0.08, "Vzz_axis": "towards a neighbouring Tc", "isotope": "17O", "quadrupole_coupling_size_MHz": 3.63, "highest_NQR_line_MHz": 1.09}, "O2": {"Vzz_1e21_V_per_m2": 5.87, "asymmetry": 0.25, "Vzz_axis": "towards a neighbouring Tc", "isotope": "17O", "quadrupole_coupling_size_MHz": 3.64, "highest_NQR_line_MHz": 1.08}, "F1": {"Vzz_1e21_V_per_m2": 14.0, "asymmetry": 0.09}, "F2": {"Vzz_1e21_V_per_m2": 14.4, "asymmetry": 0.07}}}, "structure": {"cell": {"a": 10.752, "c": 13.067}, "sites": [["Tc", "6c", 0, 0, 0.2347], ["Tc", "18f", 0.0012, 0.4961, 0.2371], ["O", "18f", 0.0206, 0.7594, 0.4796], ["O", "18f", 0.0509, 0.8864, 0.1692], ["F", "18f", 0.0273, 0.7696, 0.9748], ["F", "18f", 0.043, 0.88, 0.6635]], "relaxed_in": "r²SCAN", "starting_structure": "a guess, made by putting other elements into another crystal's structure, and relaxing or resizing it with learned potentials"}, "ground_state": {"method": "r²SCAN", "program": "dft", "energy_above_hull_meV_per_atom": 0, "magnetic_order": "antiferromagnetic"}, "notes_on_the_results": {"notes": ["By Löwdin's projections, O1's p orbital along the axis of Vzz holds 1.47 electrons, and the two across it 1.64 each on average; O2's p orbital along the axis of Vzz holds 1.47 electrons, and the two across it 1.64 each on average. These counts move charge from anions to cations, so they compare only between sites with like neighbours, and to about 0.03 electron. In our tests an imbalance of under 0.2 electron followed the gradient poorly.", "At Tc1, Tc2, F1 and F2, a coarser mesh of k-points may change the gradient by up to a quarter, or by 0.04 × 10²¹ V/m² where it is small.", "Where the asymmetry is near 1, Vzz's sign and axis say little.", "The remaining notes are on the crystal's structure and ground state.", "The ground state's Fermi level lies about 0.4 eV below a gap of about 0.5 eV, with 4 holes between them for every 32 atoms."]}, "run_times": {"this_property": ["r²SCAN single point with electric field gradients, 2 runs (32 atoms, spin-polarised): 2.9 min (128 k-points) and 5.8 min (250 k-points) on 16 vCPUs (Intel Xeon).", "r²SCAN single point (32 atoms, 250 k-points, spin-polarised): 2.0 min on 16 vCPUs (AMD EPYC).", "Together these used 2.9 vCPU-hours."]}}